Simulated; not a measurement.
{"formula": "LaFeTeO6", "space_group": "P-31c", "property": "band gap and magnetic moments under pressure", "method": {"name": "r²SCAN+U (U = 2.5 eV on Fe), from cells of slightly less and more volume with the shape and atoms relaxed, at 0 K", "program": "dft", "known_error": "In our tests of r²SCAN on nine mostly stiff crystals without moments, the gap's dE/d ln V was on average 1.0 eV from the measured one and its dE/dP 7 meV per GPa, though a soft crystal's error per GPa can be many times that, and those tests say nothing of a magnet's slopes."}, "notes": ["The slopes leave out spin–orbit coupling, which can change them.", "The remaining notes are on the crystal's structure and ground state.", "In our tests on oxides, the gap in r²SCAN with a U missed measured ones by 0.5 eV on average, and was about as often too wide as too narrow.", "r²SCAN+U can choose the wrong magnetic order, or give one to a crystal that really has none."], "caution": "Some of these results are doubtful; see the notes after them.", "values": {"gap_slope_with_pressure_meV_per_GPa": 1.6, "gap_slope_with_log_volume_eV": -0.22, "least_direct_gap_slope_with_log_volume_eV": -0.23, "log_moment_slope_with_log_volume": 0.02, "hydrostatic_bulk_modulus_GPa": 137}, "structure": {"cell": {"a": 5.22, "c": 10.386}, "sites": [["La", "2b", 0, 0, 0], ["Fe", "2c", "1/3", "2/3", 0.25], ["Te", "2d", "2/3", "1/3", 0.25], ["O", "12i", 0.0143, 0.379, 0.6451]], "relaxed_in": "r²SCAN+U (U = 2.5 eV on Fe)", "starting_structure": "a calculated one from the Materials Project"}, "ground_state": {"method": "r²SCAN+U", "program": "dft", "energy_above_hull_meV_per_atom": 0, "band_gap_eV": 2.73, "band_gap_with_spin_orbit_eV": 2.73, "magnetic_order": "antiferromagnetic"}, "notes_on_the_results": {"notes": ["With 2% less and more volume (steps of 0.02 in ln V), and the shape and atoms relaxed, in the same magnetic order, the pressure changes by +2.84 and −2.63 GPa, which is a bulk modulus of 137 GPa. Each 1% of volume changes a by 0.23% and c by 0.53%.", "The r²SCAN+U gap changes by +3 meV when squeezed and by −6 meV when stretched, so dE/d ln V is −0.22 eV and dE/dP is 1.6 meV per GPa. The two sides differ, so that slope is rough.", "The least direct gap changes by +3 meV when squeezed and by −6 meV when stretched, so its dE/d ln V is −0.23 eV and its dE/dP is 1.7 meV per GPa. The two sides differ, so that slope is rough.", "The integral of the spin density's size, which is 0.55 μB per atom, changes by −0.04% when squeezed and by +0.04% when stretched, so d ln m/d ln V is 0.02.", "A slope of under 1 eV in the volume is within the method's error, so even its sign is unsure."]}, "run_times": {"this_property": ["r²SCAN+U relaxation in a fixed cell, 7 runs (36 atoms, 72 k-points, spin-polarised): from 59 s (2 steps) to 3.3 min (5 steps) on 16 vCPUs, summing to 15 min.", "r²SCAN+U single point with band energies, 3 runs (36 atoms, 72 k-points, bands at 65 k-points, spin-polarised): 50 to 65 s each on 16 vCPUs (AMD EPYC), summing to 3.0 min.", "Together these used 4.7 vCPU-hours."]}}